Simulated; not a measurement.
{"material": "Zr₆FeAl₂ on Si(110)", "family": "metallic compounds on silicon and germanium", "design": {"semiconductor": "Si", "face": "(110)", "contact": "Zr6FeAl2"}, "name": "Zr₆FeAl₂ on Si(110)", "semiconductor": "Si", "semiconductor_face": "(110)", "contact": "Zr6FeAl2", "contact_structure": "relaxed from COD 8104156", "contact_space_group": "P-62m", "spin": "none, so any magnetic order is left out", "terminating_element": null, "segregated_element": null, "method": "Periodic cells of alternating semiconductor and contact, each with two interfaces and its own orientation of the contact, which takes the strain. The learned potential PET-MAD chose each cell's endings and arrangement. Our DFT code then relaxed all but the semiconductor's middle in r²SCAN (PAW, 480 eV). A barrier joins r²SCAN's Fermi level to the bulk's HSE06 band edges through the electrostatic potential in that middle, with spin–orbit coupling in the valence edge. It and the interface energy are means of the cell's two interfaces. The interface energy is against the bulk semiconductor and the strained contact, whose strain energy is the learned potential's, at the chemical potentials given, which are in the middle of any range that is left free, and against the pure element for any added atoms. That with no reservoir has each cell at the potentials that favour it least, of those that the two crystals allow. A relaxation has settled once its forces are under 0.12 eV/Å and the next step promises under 0.03 eV, or once they are under 0.35 eV/Å and two steps have gained under 0.03 eV.", "check_against_measurements": {"summary": "This method failed its comparison with measurements on such contacts. Against published barriers of 12 compound contacts on Si and Ge, half of them sputtered nitrides and most with one reading, it was 0.30 eV off (root mean square). The difference between two contacts was 0.36 eV off, which is worse than the 0.26 eV of predicting none, and had the right sign in only 7 of 18 pairs that differ by 0.2 eV or more. Three of the nitrides, including the worst miss, had an amorphous layer at the interface, which the calculation lacks, but it fails without them too. SiGe and interface energies are unchecked. So these values are this method's, and aren't known to be a real contact's.", "properties": {}}, "notes": ["every interface is clean and at 0 K; the search lets the outer 3 to 4 Å of each crystal mix, which for a reactive metal can take up most or all of the contact, as that may be only 11 Å thick", "the search is short and can miss the lowest arrangement, and the barriers have no image lowering or band bending", "the k-mesh is shifted to leave out the zone's centre, so states at a band's very edge aren't sampled; a negative barrier means that the Fermi level lies in the band, and its size is rough", "VASP supplied the band edges' small steps from the k-mesh to the true extrema, and the spin–orbit shift"], "caution": "Some of these results are doubtful; see the notes after them.", "electron_barrier_eV": 0.3, "hole_barrier_eV": 0.82, "hse06_band_gap_eV": 1.12, "interface_energy_J_per_m2": 0.21, "interface_energy_with_no_reservoir_J_per_m2": 0.69, "values_are": "means over the cells", "cells_without_a_result": 0, "barrier_standard_error_eV": 0.14, "barrier_standard_error_is": "from the 0.14 eV by which such a contact's cells usually scatter", "chemical_potentials_against_the_elements_eV": {"Si": 0.0, "Zr": -0.14, "Fe": -0.82, "Al": -0.41}, "cells": [{"contact_face": "(10-10)", "contact_strains_percent": [3.0, -4.1], "area_angstrom2": 104.6, "formula": "Al16Fe13Si130Zr62", "electron_barrier_eV": 0.3, "hole_barrier_eV": 0.82, "interface_energy_J_per_m2": 0.21, "rough_electron_barriers_at_the_semiconductors_upper_and_lower_faces_from_the_field_in_its_middle_eV": [0.24, 0.36], "k_mesh": [4, 2, 1], "largest_force_eV_per_angstrom": 0.114, "relaxation_settled": true, "thickest_mixed_layer_angstrom": 1.7, "contact_atoms": 91, "contact_atoms_over_3.6_angstrom_from_the_semiconductors": 56, "structure_from_the_learned_potential": {"lattice_angstrom": [[3.846, 5.44, 0.0], [-11.539, 10.879, 0.0], [-5.677, 2.634, 41.365]], "species": ["Zr", "Zr", "Fe", "Zr", "Zr", "Fe", "Zr", "Zr", "Fe", "Zr", "Zr", "Fe", "Si", "Si", "Zr", "Zr", "Si", "Si", "Si", "Si", "Si", "Si", "Si", "Si", "Fe", "Zr", "Si", "Si", "Si", "Si", "Si", "Si", "Si", "Si", "Si", "Si", "Si", "Si", "Si", "Si", "Si", "Si", "Si", "Si", "Si", "Si", "Si", "Si", "Si", "Si", "Si", "Si", "Si", "Si", "Si", "Si", "Si", "Si", "Si", "Si", "Si", "Si", "Si", "Si", "Si", "Si", "Si", "Si", "Si", "Si", "Si", "Si", "Si", "Si", "Si", "Si", "Si", "Si", "Si", "Si", "Si", "Si", "Si", "Si", "Si", "Si", "Si", "Si", "Si", "Si", "Si", "Si", "Si", "Si", "Si", "Si", "Si", "Si", "Si", "Si", "Si", "Si", "Si", "Si", "Si", "Si", "Si", "Si", "Si", "Si", "Si", "Si", "Si", "Si", "Si", "Si", "Si", "Si", "Si", "Si", "Si", "Si", "Si", "Si", "Si", "Si", "Si", "Si", "Si", "Si", "Si", "Si", "Si", "Si", "Si", "Si", "Zr", "Si", "Si", "Si", "Si", "Si", "Si", "Si", "Si", "Zr", "Zr", "Si", "Si", "Fe", "Zr", "Fe", "Zr", "Zr", "Fe", "Fe", "Zr", "Zr", "Zr", "Zr", "Zr", "Zr", "Zr", "Zr", "Zr", "Al", "Al", "Al", "Al", "Zr", "Zr", "Zr", "Zr", "Zr", "Zr", "Zr", "Zr", "Al", "Al", "Al", "Al", "Zr", "Zr", "Zr", "Zr", "Fe", "Fe", "Fe", "Fe", "Zr", "Zr", "Zr", "Zr", "Zr", "Zr", "Zr", "Zr", "Zr", "Zr", "Zr", "Zr", "Al", "Al", "Al", "Al", "Zr", "Zr", "Zr", "Zr", "Zr", "Zr", "Zr", "Zr", "Al", "Al", "Al", "Al", "Zr", "Zr", "Zr", "Zr"], "cartesian_positions_angstrom": [[-8.204, 13.268, -13.998], [-0.009, 2.451, -13.918], [-5.618, 11.917, -14.002], [-1.627, 9.13, -13.795], [-3.552, 6.485, -13.779], [1.167, 7.671, -13.752], [1.89, 5.152, -13.734], [-5.155, 9.405, -13.692], [-0.858, 4.808, -13.644], [-6.916, 6.577, -13.598], [-9.983, 10.593, -13.486], [-8.075, 8.828, -13.537], [-7.304, 10.918, -12.771], [-5.904, 13.349, -12.25], [-0.417, 6.686, -11.984], [-2.604, 4.047, -11.955], [-1.414, 1.597, -11.841], [-4.979, 5.253, -11.762], [-9.683, 13.271, -11.723], [-7.849, 14.808, -11.684], [-5.056, 7.587, -11.659], [0.135, 3.996, -11.63], [-3.446, 10.084, -11.609], [-2.751, 7.903, -11.538], [-5.462, 11.169, -11.368], [-7.375, 8.688, -11.062], [-7.469, 11.064, -9.796], [-9.604, 12.122, -9.694], [-5.695, 12.672, -9.707], [-7.687, 16.124, -9.682], [1.863, 6.607, -9.611], [-2.022, 6.701, -9.587], [-0.086, 5.25, -9.593], [-3.945, 5.35, -9.556], [-3.866, 11.1, -9.534], [-5.707, 6.9, -9.431], [-7.602, 9.696, -7.774], [-9.61, 13.509, -7.751], [-1.954, 2.626, -7.733], [-1.976, 8.126, -7.687], [-3.815, 9.614, -7.682], [-7.715, 14.922, -7.677], [-3.88, 3.974, -7.678], [-0.021, 3.959, -7.657], [-5.692, 13.754, -7.658], [-5.733, 8.303, -7.599], [-5.728, 12.283, -5.789], [-1.945, 6.775, -5.766], [-5.745, 6.825, -5.76], [-9.623, 12.229, -5.776], [1.907, 6.767, -5.768], [-7.662, 10.932, -5.769], [-3.856, 5.412, -5.783], [-3.816, 10.918, -5.745], [-11.55, 10.866, -5.77], [-0.021, 5.412, -5.78], [-7.693, 9.519, -3.846], [-3.846, 4.08, -3.846], [-3.846, 9.519, -3.846], [-7.693, 14.959, -3.846], [0.0, 4.08, -3.846], [-5.77, 13.599, -3.846], [-1.923, 8.159, -3.846], [-5.77, 8.159, -3.846], [-9.616, 13.599, -3.846], [-1.923, 2.72, -3.846], [-5.77, 12.239, -1.923], [-1.923, 6.8, -1.923], [-5.77, 6.8, -1.923], [-9.616, 12.239, -1.923], [1.923, 6.8, -1.923], [-7.693, 10.879, -1.923], [-3.846, 5.44, -1.923], [-3.846, 10.879, -1.923], [-11.539, 10.879, -1.923], [0.0, 5.44, -1.923], [-7.693, 9.519, 0.0], [-3.846, 4.08, 0.0], [-3.846, 9.519, 0.0], [-7.693, 14.959, 0.0], [0.0, 4.08, 0.0], [-5.77, 13.599, 0.0], [-1.923, 8.159, 0.0], [-5.77, 8.159, 0.0], [-9.616, 13.599, 0.0], [-1.923, 2.72, 0.0], [-5.77, 12.239, 1.923], [-1.923, 6.8, 1.923], [-5.77, 6.8, 1.923], [-9.616, 12.239, 1.923], [1.923, 6.8, 1.923], [-7.693, 10.879, 1.923], [-3.846, 5.44, 1.923], [-3.846, 10.879, 1.923], [-11.539, 10.879, 1.923], [0.0, 5.44, 1.923], [-7.693, 9.519, 3.846], [-3.846, 4.08, 3.846], [-3.846, 9.519, 3.846], [-7.693, 14.959, 3.846], [0.0, 4.08, 3.846], [-5.77, 13.599, 3.846], [-1.923, 8.159, 3.846], [-5.77, 8.159, 3.846], [-9.616, 13.599, 3.846], [-1.923, 2.72, 3.846], [-5.797, 12.22, 5.764], [-1.939, 6.772, 5.757], [-5.788, 6.758, 5.759], [-9.598, 12.271, 5.76], [1.95, 6.84, 5.807], [-7.709, 10.86, 5.774], [-3.864, 5.413, 5.769], [-3.876, 10.856, 5.771], [-11.516, 10.925, 5.746], [0.02, 5.473, 5.789], [1.961, 2.876, 7.597], [-3.883, 9.401, 7.636], [-7.728, 9.415, 7.653], [-3.879, 4.013, 7.662], [-1.884, 2.796, 7.74], [-5.82, 13.563, 7.691], [-7.649, 15.06, 7.683], [-1.942, 8.071, 7.707], [-5.811, 8.069, 7.71], [0.034, 4.202, 7.794], [-9.501, 12.319, 9.392], [-7.758, 10.762, 9.547], [-3.956, 10.683, 9.573], [0.034, 0.214, 9.548], [-5.875, 6.628, 9.589], [-5.87, 12.154, 9.604], [-3.901, 5.253, 9.633], [-1.982, 6.671, 9.617], [1.943, 7.007, 9.747], [0.075, 5.554, 9.836], [0.287, 3.098, 10.982], [-6.568, 13.393, 11.568], [-3.651, 9.448, 11.609], [-8.86, 13.004, 11.633], [-7.244, 15.619, 11.632], [-4.045, 3.961, 11.641], [-1.995, 7.802, 11.651], [-8.755, 10.655, 11.764], [-5.228, 6.933, 11.821], [-6.385, 9.42, 11.878], [-4.232, 12.104, 11.973], [-2.095, 2.524, 12.123], [0.425, 5.377, 12.622], [-0.321, 3.29, 13.423], [-2.265, 5.1, 13.446], [-4.691, 10.192, 13.614], [-10.582, 11.975, 13.67], [2.666, 3.914, 13.661], [-6.456, 7.649, 13.72], [2.162, 6.43, 13.751], [-1.922, 10.54, 13.717], [-7.297, 11.877, 13.752], [-9.217, 9.082, 13.805], [-0.453, 7.735, 13.866], [-3.805, 7.842, 13.864], [0.367, 5.239, 15.418], [-1.574, 2.598, 15.523], [-4.407, 12.058, 15.411], [-6.354, 9.41, 15.472], [-2.217, 6.668, 16.009], [-3.95, 4.282, 15.972], [-7.017, 13.616, 16.011], [-8.924, 10.923, 16.022], [3.494, 5.332, 16.389], [1.561, 2.636, 16.506], [-5.235, 6.737, 16.543], [-3.109, 9.393, 16.484], [0.078, 7.407, 17.801], [-1.69, 4.635, 17.96], [-8.504, 8.729, 17.864], [-6.635, 11.482, 17.876], [1.289, 4.881, 18.333], [-0.774, 1.942, 18.351], [-3.668, 11.515, 18.357], [-5.464, 8.95, 18.365], [-7.782, 14.161, 18.936], [-9.713, 11.414, 18.938], [-4.889, 4.638, 18.935], [-2.969, 7.36, 18.944], [-9.878, 9.559, 20.681], [-7.953, 12.279, 20.647], [-3.115, 5.48, 20.64], [-1.186, 8.198, 20.658], [2.855, 5.716, 20.731], [0.927, 2.997, 20.562], [-5.816, 7.097, 20.604], [-3.901, 9.82, 20.727], [-0.487, 5.793, 20.646], [-2.407, 3.077, 20.632], [-5.327, 12.602, 20.672], [-7.252, 9.881, 20.68], [-7.786, 14.127, 22.396], [-9.704, 11.434, 22.393], [-4.894, 4.64, 22.36], [-2.969, 7.36, 22.367], [1.159, 4.652, 22.939], [-0.631, 2.154, 22.958], [-3.528, 11.682, 22.974], [-5.602, 8.779, 22.985], [-8.582, 8.754, 23.487], [-6.573, 11.44, 23.488], [-1.848, 4.7, 23.471], [0.229, 7.353, 23.292], [3.517, 5.333, 24.796], [1.549, 2.619, 24.949], [-5.002, 6.662, 24.849], [-3.319, 9.462, 24.779], [-7.035, 13.61, 25.358], [-8.931, 10.902, 25.346], [-4.135, 3.927, 25.279], [-2.007, 7.023, 25.318], [-4.417, 12.111, 25.886], [-6.318, 9.322, 25.935], [-1.554, 2.503, 25.823], [0.387, 5.384, 25.716]]}, "structure_relaxed_in_r2scan": {"lattice_angstrom": [[3.846, 5.44, 0.0], [-11.539, 10.879, 0.0], [-5.685, 2.67, 41.377]], "species": ["Zr", "Zr", "Fe", "Zr", "Zr", "Fe", "Zr", "Zr", "Fe", "Zr", "Zr", "Fe", "Si", "Si", "Zr", "Zr", "Si", "Si", "Si", "Si", "Si", "Si", "Si", "Si", "Fe", "Zr", "Si", "Si", "Si", "Si", "Si", "Si", "Si", "Si", "Si", "Si", "Si", "Si", "Si", "Si", "Si", "Si", "Si", "Si", "Si", "Si", "Si", "Si", "Si", "Si", "Si", "Si", "Si", "Si", "Si", "Si", "Si", "Si", "Si", "Si", "Si", "Si", "Si", "Si", "Si", "Si", "Si", "Si", "Si", "Si", "Si", "Si", "Si", "Si", "Si", "Si", "Si", "Si", "Si", "Si", "Si", "Si", "Si", "Si", "Si", "Si", "Si", "Si", "Si", "Si", "Si", "Si", "Si", "Si", "Si", "Si", "Si", "Si", "Si", "Si", "Si", "Si", "Si", "Si", "Si", "Si", "Si", "Si", "Si", "Si", "Si", "Si", "Si", "Si", "Si", "Si", "Si", "Si", "Si", "Si", "Si", "Si", "Si", "Si", "Si", "Si", "Si", "Si", "Si", "Si", "Si", "Si", "Si", "Si", "Si", "Si", "Zr", "Si", "Si", "Si", "Si", "Si", "Si", "Si", "Si", "Zr", "Zr", "Si", "Si", "Fe", "Zr", "Fe", "Zr", "Zr", "Fe", "Fe", "Zr", "Zr", "Zr", "Zr", "Zr", "Zr", "Zr", "Zr", "Zr", "Al", "Al", "Al", "Al", "Zr", "Zr", "Zr", "Zr", "Zr", "Zr", "Zr", "Zr", "Al", "Al", "Al", "Al", "Zr", "Zr", "Zr", "Zr", "Fe", "Fe", "Fe", "Fe", "Zr", "Zr", "Zr", "Zr", "Zr", "Zr", "Zr", "Zr", "Zr", "Zr", "Zr", "Zr", "Al", "Al", "Al", "Al", "Zr", "Zr", "Zr", "Zr", "Zr", "Zr", "Zr", "Zr", "Al", "Al", "Al", "Al", "Zr", "Zr", "Zr", "Zr"], "cartesian_positions_angstrom": [[-8.217, 13.241, -13.935], [-0.0, 2.454, -13.87], [-5.604, 11.821, -13.976], [-1.65, 9.108, -13.789], [-3.513, 6.445, -13.755], [1.132, 7.658, -13.804], [1.874, 5.143, -13.762], [-5.168, 9.363, -13.682], [-0.872, 4.843, -13.696], [-6.877, 6.564, -13.677], [-10.052, 10.527, -13.534], [-7.997, 8.796, -13.522], [-7.329, 10.875, -12.716], [-5.893, 13.354, -12.289], [-0.409, 6.675, -11.988], [-2.542, 4.004, -11.906], [-1.438, 1.51, -11.892], [-4.938, 5.211, -11.764], [-9.717, 13.231, -11.693], [-7.88, 14.791, -11.67], [-5.05, 7.551, -11.663], [0.207, 4.06, -11.657], [-3.456, 10.126, -11.637], [-2.763, 7.92, -11.539], [-5.497, 11.2, -11.327], [-7.375, 8.596, -11.013], [-7.498, 11.017, -9.819], [-9.627, 12.072, -9.679], [-5.792, 12.745, -9.776], [-7.72, 16.095, -9.673], [1.86, 6.646, -9.637], [-2.019, 6.715, -9.578], [-0.072, 5.251, -9.594], [-3.904, 5.31, -9.55], [-3.905, 11.13, -9.56], [-5.687, 6.834, -9.434], [-7.632, 9.672, -7.784], [-9.629, 13.48, -7.746], [-1.938, 2.626, -7.719], [-1.98, 8.139, -7.688], [-3.827, 9.634, -7.698], [-7.736, 14.898, -7.668], [-3.865, 3.968, -7.655], [-0.017, 3.966, -7.654], [-5.711, 13.714, -7.674], [-5.735, 8.293, -7.627], [-5.744, 12.272, -5.781], [-1.947, 6.783, -5.769], [-5.752, 6.832, -5.77], [-9.63, 12.219, -5.766], [1.911, 6.767, -5.763], [-7.672, 10.912, -5.777], [-3.862, 5.415, -5.781], [-3.825, 10.915, -5.749], [-11.559, 10.854, -5.772], [-0.021, 5.415, -5.783], [-7.693, 9.519, -3.846], [-3.846, 4.08, -3.846], [-3.846, 9.519, -3.846], [-7.693, 14.959, -3.846], [0.0, 4.08, -3.846], [-5.77, 13.599, -3.846], [-1.923, 8.159, -3.846], [-5.77, 8.159, -3.846], [-9.616, 13.599, -3.846], [-1.923, 2.72, -3.846], [-5.77, 12.239, -1.923], [-1.923, 6.8, -1.923], [-5.77, 6.8, -1.923], [-9.616, 12.239, -1.923], [1.923, 6.8, -1.923], [-7.693, 10.879, -1.923], [-3.846, 5.44, -1.923], [-3.846, 10.879, -1.923], [-11.539, 10.879, -1.923], [0.0, 5.44, -1.923], [-7.693, 9.519, 0.0], [-3.846, 4.08, 0.0], [-3.846, 9.519, 0.0], [-7.693, 14.959, 0.0], [0.0, 4.08, 0.0], [-5.77, 13.599, 0.0], [-1.923, 8.159, 0.0], [-5.77, 8.159, 0.0], [-9.616, 13.599, 0.0], [-1.923, 2.72, 0.0], [-5.77, 12.239, 1.923], [-1.923, 6.8, 1.923], [-5.77, 6.8, 1.923], [-9.616, 12.239, 1.923], [1.923, 6.8, 1.923], [-7.693, 10.879, 1.923], [-3.846, 5.44, 1.923], [-3.846, 10.879, 1.923], [-11.539, 10.879, 1.923], [0.0, 5.44, 1.923], [-7.693, 9.519, 3.846], [-3.846, 4.08, 3.846], [-3.846, 9.519, 3.846], [-7.693, 14.959, 3.846], [0.0, 4.08, 3.846], [-5.77, 13.599, 3.846], [-1.923, 8.159, 3.846], [-5.77, 8.159, 3.846], [-9.616, 13.599, 3.846], [-1.923, 2.72, 3.846], [-5.794, 12.225, 5.764], [-1.939, 6.772, 5.753], [-5.775, 6.765, 5.764], [-9.596, 12.276, 5.763], [1.949, 6.847, 5.816], [-7.708, 10.858, 5.774], [-3.861, 5.403, 5.773], [-3.866, 10.862, 5.774], [-11.517, 10.924, 5.751], [0.02, 5.47, 5.786], [1.959, 2.868, 7.609], [-3.864, 9.423, 7.646], [-7.708, 9.419, 7.647], [-3.883, 4.006, 7.67], [-1.882, 2.787, 7.77], [-5.808, 13.567, 7.689], [-7.649, 15.06, 7.688], [-1.944, 8.06, 7.703], [-5.783, 8.08, 7.709], [0.033, 4.206, 7.788], [-9.484, 12.31, 9.41], [-7.738, 10.749, 9.544], [-3.915, 10.692, 9.593], [0.034, 0.209, 9.568], [-5.864, 6.703, 9.651], [-5.853, 12.162, 9.593], [-3.93, 5.244, 9.641], [-2.006, 6.657, 9.615], [1.934, 7.02, 9.805], [0.062, 5.537, 9.831], [0.341, 3.082, 11.011], [-6.548, 13.365, 11.566], [-3.578, 9.509, 11.648], [-8.835, 12.982, 11.666], [-7.229, 15.595, 11.647], [-4.082, 3.992, 11.66], [-2.015, 7.778, 11.646], [-8.719, 10.627, 11.771], [-5.201, 6.89, 11.896], [-6.319, 9.408, 11.876], [-4.189, 12.111, 11.979], [-2.078, 2.571, 12.182], [0.4, 5.376, 12.659], [-0.266, 3.291, 13.426], [-2.336, 5.096, 13.521], [-4.672, 10.249, 13.679], [-10.589, 11.974, 13.702], [2.616, 3.904, 13.665], [-6.488, 7.653, 13.789], [2.188, 6.385, 13.734], [-1.936, 10.555, 13.769], [-7.288, 11.862, 13.755], [-9.216, 9.065, 13.803], [-0.471, 7.75, 13.837], [-3.792, 7.883, 13.849], [0.358, 5.258, 15.441], [-1.578, 2.607, 15.461], [-4.424, 12.072, 15.414], [-6.363, 9.441, 15.472], [-2.189, 6.7, 16.003], [-3.954, 4.252, 15.987], [-6.996, 13.608, 16.003], [-8.921, 10.9, 16.017], [3.489, 5.34, 16.4], [1.554, 2.617, 16.492], [-5.188, 6.738, 16.529], [-3.129, 9.402, 16.51], [0.093, 7.382, 17.834], [-1.684, 4.683, 17.938], [-8.495, 8.75, 17.894], [-6.654, 11.463, 17.92], [1.267, 4.835, 18.336], [-0.76, 1.979, 18.352], [-3.647, 11.538, 18.371], [-5.492, 8.915, 18.383], [-7.777, 14.168, 18.932], [-9.721, 11.413, 18.957], [-4.892, 4.639, 18.94], [-2.964, 7.356, 18.957], [-9.886, 9.571, 20.692], [-7.953, 12.289, 20.654], [-3.12, 5.496, 20.657], [-1.188, 8.216, 20.673], [2.825, 5.724, 20.713], [0.897, 3.002, 20.601], [-5.828, 7.09, 20.644], [-3.908, 9.813, 20.713], [-0.496, 5.818, 20.659], [-2.414, 3.1, 20.652], [-5.34, 12.62, 20.678], [-7.266, 9.897, 20.689], [-7.789, 14.128, 22.394], [-9.696, 11.454, 22.415], [-4.884, 4.634, 22.38], [-2.967, 7.359, 22.392], [1.171, 4.685, 22.954], [-0.658, 2.118, 22.98], [-3.556, 11.642, 22.983], [-5.577, 8.803, 22.994], [-8.585, 8.741, 23.451], [-6.565, 11.463, 23.474], [-1.825, 4.684, 23.48], [0.223, 7.388, 23.349], [3.501, 5.324, 24.824], [1.55, 2.622, 24.95], [-5.029, 6.668, 24.853], [-3.274, 9.455, 24.823], [-7.004, 13.611, 25.365], [-8.926, 10.88, 25.362], [-4.114, 3.941, 25.33], [-2.011, 6.989, 25.339], [-4.43, 12.14, 25.902], [-6.339, 9.339, 25.956], [-1.535, 2.528, 25.884], [0.382, 5.373, 25.792]]}}], "notes_on_the_results": {"notes": ["in its cell the two crystals have mixed, so the interface isn't abrupt: the barrier there is that of the mixed layer found, and not of the contact's own crystal and face, and the interface energy includes the heat of that reaction, as far as this thin cell and short search let it go", "the search could add or remove atoms at the chemical potentials given, as if from a reservoir, and the interface energy includes what that gained; had the two crystals been their only source, with pure elements left over, the same cells would give 0.69 J/m², or less if those elements reacted in turn"]}, "run_times": ["structure search with the learned potential PET-MAD (221 atoms): 955 s on 16 vCPUs (AMD EPYC).", "r²SCAN relaxation in our DFT code (221 atoms): 469 s on 16 vCPUs (AMD EPYC).", "r²SCAN single point in our DFT code (221 atoms): 2,793 s on 16 vCPUs (AMD EPYC)."]}